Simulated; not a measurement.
{"fragment": "Mo((CH3)3CN)2(N(CH3)2)2", "formula": "MoC12H30N4", "face": "β-Mo₂N(001)", "about": "Part of a network of reactions for the thermal atomic layer deposition of Mo2N on itself. The slab was cut from the crystal at rev-vdW-DF2's lattice (a = 4.244, c = 7.987 Å), and is 10.3 Å thick, with its lowest 67% of atoms held and Mo and N outermost. In rev-vdW-DF2 it had the lowest surface energy of 12 endings with the film's own formula, of 8 low-index faces that aren't polar, each in its smallest cell. In rev-vdW-DF2's tests of this slab with Cl, CO and an adatom, a finer k-mesh than the energies' moved an energy of adsorption by up to 0.03 eV (1.3%), a wider cell (where the site was the same) by 0.01 eV (0.4%), and more held layers by 0.01 eV (0.6%), where the percentages are of those energies' mean size. In rev-vdW-DF2 3.5% of the bulk crystal's phonon modes are imaginary, down to 125i cm⁻¹, so it may distort, though this slab didn't. By that functional's static energies this ending would take up more N wherever the film is stable, so a lone fragment here binds to a face that would probably be partly covered. Vibrations are taken on a rigid slab, so by the reduced mass the stretch of a bond to one of its N, other than H's, can be a quarter or more too low. The film is taken to be this form of the crystal, though it may grow in another, or be amorphous.", "method": "Plane-wave PAW DFT. rev-vdW-DF2 made the structures and vibrations, from starts that learned potentials proposed, and r²SCAN+rVV10, optB88-vdW and RPBE are single points on those structures. optB88-vdW is close kin to rev-vdW-DF2, so their agreement shows little, and RPBE has no dispersion, so it binds large fragments too weakly. A star marks what is adsorbed. Each fragment is alone in its cell on a clean face, where a film that grows is crowded and rough. Energies are electronic, with no zero-point energy unless they say so. The slab is Mo108N54, with its lowest 108 atoms held, in a cell of 1.62 nm² by 30 Å, with a dipole correction. Its k-mesh is 2×2 shifted for structures and 2×2 shifted for energies, which are extrapolated from a Gaussian smearing of 0.2 eV. Each energy had a search for lower electronic states. rev-vdW-DF2's also tested for a magnet, and the other methods have spin only where it found one. Free molecules and solids were relaxed in rev-vdW-DF2 too, in cells and meshes of their own, and each method has one cutoff for them and the slab. Atoms count as bonded within 1.22 times the sum of their covalent radii plus 0.1 Å, and hollows of different stacking aren't told apart. Wavenumbers are with the slab held still, so by the reduced mass the stretch of a bond to one of its atoms is too low, by up to about half where that atom is much the lighter.", "search": "The learned potential PET-MAD relaxed 112 starts, which were made by bringing the free molecule down onto the face, and as that could put its centre on the slab, 72 more that were docked. It then tried 96 changes to the lowest. Another learned potential relaxed 144 more starts. DFT relaxed 3 of the proposed structures.", "known_errors": ["Against 9 binding energies of H, O and small molecules on Ru, Rh and Ir, derived from measurements, the mean absolute error was 0.33 eV (29% of the mean size) in rev-vdW-DF2, 0.49 (43%) in r²SCAN+rVV10, 0.33 (29%) in optB88-vdW and 0.29 (25%) in RPBE. In rev-vdW-DF2, all of them were too strong. RPBE's error is mostly that of NH₃ and two alkanes, which it binds too weakly or not at all. In rev-vdW-DF2, 7 differences between them of over 0.2 eV (0.61 on average) were 25% off, and 100% had the right sign. So rev-vdW-DF2 missed our pass mark (0.2 eV and 25%, with differences under 50% off and 85% right in sign). Trends between faces are barely tested. No measured case had a halogen, a precursor or a large ligand, or was on Mo or a compound.", "In all 26 whole reactions that were checked against tabulated enthalpies (of metal halides, carbonyls and RuO₄), all four methods put the way from the gaseous precursor to the film too far uphill, by a mean 1.6 to 1.9 eV a molecule (47% to 57% of the mean size). Their spread doesn't show this error, and how it's shared among the steps is unknown.", "A random 75 early fragments were searched again, about three times as hard and from another seed. In rev-vdW-DF2 that found a state over 0.1 eV lower (3% of a mean formation energy) in 6 of them, by at most 0.8 eV. The larger ones among them had had about 50 to 65 starts on PET-MAD, where later ones have 112."], "first_starts_that_became_something_else_on_PET-MAD": {"Mo((CH3)3CN)2(N(CH3)2)* + N(CH3)2*": 3}, "adsorption_energy_eV": {"reaction": "Mo((CH3)3CN)2(N(CH3)2)2(g) → Mo((CH3)3CN)2(N(CH3)2)2*", "rev-vdW-DF2": -5.46, "r²SCAN+rVV10": -6.24, "optB88-vdW": -5.58, "RPBE": -0.86, "range": "5.38 eV, 119% of their mean size (0.78 eV without RPBE)", "signs": "agree"}, "formation_energy_eV": {"reaction": "Mo(solid) + 12 CH4(g) + 4 NH3(g) → Mo((CH3)3CN)2(N(CH3)2)2* + 15 H2(g)", "rev-vdW-DF2": 5.06, "r²SCAN+rVV10": 5.76, "optB88-vdW": 4.54, "RPBE": 12.12, "range": "7.58 eV, 110% of their mean size (1.22 eV without RPBE)", "signs": "agree"}, "desorption": {"about": "Whole, by detailed balance with an ideal gas, assuming that every collision sticks with no barrier, on 15 sites a nm². It may react sooner. The adsorbate's atoms vibrate harmonically on a rigid slab, with imaginary modes and those under 50 cm⁻¹ raised to that, which understates the entropy of what is loosely bound.", "°C": [200, 300, 400], "rev-vdW-DF2_zero_point_change_on_adsorbing_eV": 0.05, "free_energy_of_adsorption_at_10_Pa_eV": {"rev-vdW-DF2": [-3.45, -3.02, -2.6], "r²SCAN+rVV10": [-4.23, -3.8, -3.39], "optB88-vdW": [-3.57, -3.15, -2.73]}, "log10_rate_constant_per_s": {"rev-vdW-DF2": [-33.1, -23.0, -15.9], "r²SCAN+rVV10": [-41.4, -29.8, -21.8], "optB88-vdW": [-34.4, -24.1, -16.9], "range": [8.3, 6.8, 5.9]}, "unbound_at_this_structure_or_too_weakly_bound_for_a_rate_in": ["RPBE"]}, "in_rev-vdW-DF2": {"bonded": "Mo to 4 Mo; N to 1 Mo (×4)", "bonds_to_the_slab_Å": {"Mo1–Mo(s)": [2.77, 2.77, 2.91, 2.92], "N15–Mo(s)": [2.03], "N29–Mo(s)": [2.03], "N34–Mo(s)": [2.19], "N43–Mo(s)": [2.19]}, "own_bonds_Å": {"C2–C6": 1.55, "C6–C7": 1.55, "C6–C11": 1.54, "Mo1–N15": 2.0, "C6–N15": 1.49, "C16–C20": 1.55, "C20–C21": 1.55, "C20–C25": 1.54, "Mo1–N29": 2.0, "C20–N29": 1.49, "Mo1–N34": 2.22, "C30–N34": 1.46, "N34–C35": 1.46, "Mo1–N43": 2.23, "C39–N43": 1.46, "N43–C44": 1.46}, "bader_charge_e": -1.38, "bader_charges_e": {"Mo1": 1.33, "C2": 0.01, "C6": 0.36, "C7": 0.01, "C11": 0.02, "N15": -1.12, "C16": 0.01, "C20": 0.36, "C21": 0.01, "C25": 0.02, "N29": -1.12, "C30": 0.3, "N34": -1.08, "C35": 0.3, "C39": 0.3, "N43": -1.08, "C44": 0.3}, "work_function_eV": {"clean": 4.16, "with_it": 3.2}, "d_band_centre_of_the_bonded_atoms_when_clean_eV": -0.31, "largest_move_of_a_slab_atom_Å": 0.19, "wavenumbers_cm-1": "49 56 79 83 84 92 121 127 149 167 180 192 195 197 202 204 206 220 230 248 249 256 257 267 272 280 283 288 291 310 319 356 360 361 364 365 393 405 426 449 458 508 516 521 523 544 547 565 583 758 764 870 872 874 874 896 897 911 936 938 948 981 982 1000 1002 1011 1011 1053 1058 1101 1107 1126 1130 1134 1135 1159 1162 1180 1180 1193 1195 1291 1293 1307 1310 1343 1348 1348 1353 1372 1378 1391 1393 1403 1405 1407 1413 1415 1421 1424 1427 1433 1434 1436 1437 1441 1445 1455 1465 1469 1479 2737 2740 2763 2768 2795 2799 2813 2814 2878 2878 2880 2883 2936 2938 2962 2964 2975 2977 2998 2999 3007 3009 3066 3066 3067 3067 3152 3156 3156 3160", "poses_and_their_eV_above_it_on_the_structures_mesh": [["Mo to 4 Mo; N to 1 Mo (×4)", 0.0], ["Mo to 4 Mo; N to 1 Mo (×4)", 0.02], ["Mo to 4 Mo; N to 1 Mo (×3)", 0.44]], "structure_Å": "Mo1 0.00 0.00 1.78; C2 1.22 3.95 2.97; H3 1.36 4.36 1.94; H4 2.14 3.47 3.30; H5 1.06 4.83 3.62; C6 -0.02 3.03 3.00; C7 -1.22 4.00 2.87; H8 -1.21 4.46 1.86; H9 -1.11 4.84 3.58; H10 -2.20 3.55 3.06; C11 -0.08 2.33 4.37; H12 -0.09 3.07 5.19; H13 -0.99 1.72 4.46; H14 0.79 1.68 4.51; N15 0.00 2.00 1.94; C16 -1.22 -4.00 2.89; H17 -2.19 -3.53 3.11; H18 -1.10 -4.84 3.59; H19 -1.24 -4.44 1.87; C20 -0.01 -3.03 3.00; C21 1.22 -3.96 2.96; H22 1.07 -4.82 3.62; H23 1.35 -4.37 1.93; H24 2.15 -3.47 3.27; C25 -0.06 -2.33 4.37; H26 -0.96 -1.71 4.46; H27 -0.06 -3.06 5.20; H28 0.82 -1.68 4.50; N29 0.00 -2.00 1.94; C30 2.91 1.17 2.50; H31 3.99 1.13 2.23; H32 2.47 2.08 2.12; H33 2.86 1.16 3.61; N34 2.22 0.00 1.94; C35 2.91 -1.16 2.50; H36 2.47 -2.08 2.12; H37 2.87 -1.15 3.61; H38 3.99 -1.12 2.23; C39 -2.94 1.16 2.47; H40 -4.01 1.13 2.15; H41 -2.48 2.07 2.12; H42 -2.95 1.15 3.58; N43 -2.23 0.00 1.93; C44 -2.93 -1.17 2.47; H45 -4.00 -1.14 2.15; H46 -2.47 -2.08 2.11; H47 -2.94 -1.16 3.58; Mo(s) -2.07 0.00 -0.25; Mo(s) 2.10 0.00 -0.24; Mo(s) 0.02 2.04 -0.09; Mo(s) 0.02 -2.04 -0.09"}, "run_times": ["a search for a fragment's poses with the learned potential PET-MAD (209 atoms): 6,008 s on 16 vCPUs (Intel Xeon).", "relaxations with a learned potential, and not DFT (209 atoms): 62 s on one shared H100.", "rev-vdW-DF2 relaxation of a slab, 4 runs (162 to 209 atoms): 446 to 2,971 s each on 16 vCPUs (AMD EPYC, Intel Xeon).", "rev-vdW-DF2 single point on a slab, with a search for lower electronic states, 3 runs (162 to 209 atoms): 199 to 1,003 s each on 16 vCPUs (AMD EPYC, Intel Xeon).", "r²SCAN+rVV10 single point on a slab, with a search for lower electronic states, 2 runs (162 to 209 atoms): 519 to 858 s each on 16 vCPUs (Intel Xeon).", "optB88-vdW single point on a slab, with a search for lower electronic states, 2 runs (162 to 209 atoms): 121 to 159 s each on 16 vCPUs (AMD EPYC).", "RPBE single point on a slab, with a search for lower electronic states, 2 runs (162 to 209 atoms): 87 to 101 s each on 16 vCPUs (AMD EPYC, Intel Xeon).", "rev-vdW-DF2 force constants of an adsorbate by finite differences in the DFT code, 8 runs (209 atoms): 2,357 to 4,456 s each on 16 vCPUs (AMD EPYC, Intel Xeon)."]}